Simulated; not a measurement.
{"formula": "ZnIn2Te4", "space_group": "I-42m", "property": "second-order optical susceptibility", "method": {"name": "r²SCAN perturbation theory to third order, for the electrons at low frequency with the ions held, on the structure from r²SCAN+rVV10", "program": "The DFT code, with our own scripts for the figures over directions", "known_error": "In our tests on CdTe, ZnGeP₂, GaAs and ZnO, whose gaps in r²SCAN are under 1.5 eV, the largest entries were 1.2, 1.2, 1.35 and 3.2 times those measured with infrared light (ZnO's by Zu et al., arXiv:2304.14532), and a smaller entry was far rougher."}, "notes": ["The response has local fields but no excitons, and keeps r²SCAN's own gap, which is about 1.1 eV on its k-mesh, though a mesh can miss the band edges.", "d is half of χ⁽²⁾, in Voigt's notation with x, y and z along a, b and c. Symmetry, and Kleinman's at low frequency, gives the entries that aren't listed, and all change sign in the inverted crystal.", "A powder's d is Kurtz and Perry's root mean square over orientations, which ignores phase matching. The largest d is a size, without its sign.", "A direction in square brackets is a lattice vector's.", "The values leave out spin–orbit coupling.", "The remaining notes are on the crystal's structure and ground state.", "Without spin–orbit coupling, a narrow gap in r²SCAN+rVV10 of a compound of Sb, Te, Hg or Tl can be too wide as well as too narrow.", "With spin–orbit coupling a gap in r²SCAN+rVV10 is usually too narrow, so it needn't be nearer the real one than the gap without."], "values": {"powder_d_pm_per_V": 82.9, "largest_d_with_pump_and_harmonic_polarised_alike_pm_per_V": 113, "light_polarised_for_that_d": "along [221]", "d_pm_per_V": {"d14": -98.0}, "refractive_indices_for_light_polarised": {"across c": 2.956, "along c": 2.966}, "miller_ratio_pm_per_V": 0.177}, "structure": {"cell": {"a": 6.195, "c": 12.246}, "sites": [["Zn", "2a", 0, 0, 0], ["In", "4d", 0, 0.5, 0.25], ["Te", "8i", 0.2363, 0.2363, 0.3927]], "relaxed_in": "r²SCAN+rVV10", "starting_structure": "a calculated one from the Alexandria database"}, "ground_state": {"method": "r²SCAN+rVV10", "program": "dft", "energy_above_hull_meV_per_atom": 0, "magnetic_order": "none"}, "notes_on_the_results": {"notes": ["Miller's ratio is the powder's d over the cube of the mean linear susceptibility. The run bounds its own numerical error at 0.01 pm/V in an entry of d."]}, "run_times": {"this_property": ["r²SCAN DFPT Raman tensors and χ⁽²⁾ with their ground state (7 atoms, 4×4×4 k-mesh, 9×9×9 k-mesh for the density and further k-points of its own for the field's response): 7.1 min on 16 vCPUs (AMD EPYC)."]}}